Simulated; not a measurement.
{"formula": "YCo4B4", "space_group": "P4_2/n", "property": "magnetic ground state among collinear orders", "method": {"name": "r²SCAN", "program": "dft", "known_error": "On metals of V to Ni other than oxides and halides in our tests, it told rightly whether a magnet has a net moment or is an antiferromagnet in 82 of 96, made strong magnets' net moments 14% too large on average, and gave moments to 13 of 22 that have no magnetic order. Its competing phases and elements may have used any of our builds. Put on one zero, their energies agreed within 0.13 meV per atom in nine of ten, but about one magnetic run in fifty ended in another state."}, "notes": ["The moments are spins alone, and a site's is that within a sphere whose radius is about 0.4 of its atom's shortest bond.", "Plain r²SCAN's moments in the antiferromagnetic metals that we tested were about right where the measured ones are large, but 1 to 2 μB too high where those are about 2 μB or less. Plain r²SCAN also gives moments, small or large, to many metals that have no magnetic order."], "caution": "Some of these results are doubtful; see the notes after them.", "values": {"magnetic_order": "antiferromagnetic", "kind_of_order_is_decided_in_this_method": false, "net_moment_μB_per_formula_unit": 0.0, "site_moments_μB": {"Co": [0.27, -0.27, 0.24, -0.24]}, "list_of_orders": [{"order": "the ground state's order (spins opposed in all of the Co–Co pairs at 2.54 Å and 3/5 at 2.60 Å)", "energy_meV_per_magnetic_atom": -0.9}, {"order": "spins opposed in all of the Co–Co pairs at 2.54 Å and all at 2.60 Å (0.3 μB on only half of the Co)", "energy_meV_per_magnetic_atom": -0.8}, {"order": "no moments", "energy_meV_per_magnetic_atom": 0}]}, "structure": {"origin_choice": 2, "cell": {"a": 6.905, "c": 3.779}, "sites": [["Y", "2a", 0.25, 0.25, 0.25], ["Co", "8g", 0.1086, 0.6321, 0.1416], ["B", "8g", 0.0486, 0.9123, 0.1453]], "relaxed_in": "r²SCAN", "starting_structure": "a calculated one from the Open Quantum Materials Database"}, "ground_state": {"method": "r²SCAN", "program": "dft", "energy_above_hull_meV_per_atom": 0}, "notes_on_the_results": {"notes": ["By their coarse meshes of k-points, the list's energies can be several meV off.", "Learned potentials relaxed some other structures of this formula and put them higher, and DFT didn't calculate them, so one may still be lower.", "The magnetic order is undecided, since the lowest states are too close to rank with confidence. The values are for one of them. Spins are opposed in all of the Co–Co pairs at 2.54 Å and in 3/5 at 2.60 Å. The spins form alternating (100) layers, 1.8 Å apart. DFT often gives a metal weak moments that the real one lacks, so this one's may not be real.", "This is the lowest state found from 29 collinear starts. The list's distances and energies, per Co, are from rougher runs with fewer k-points, on the structure relaxed from parallel spins. With the two compared states relaxed and with the full k-points, this state lies 1.1 meV per Co below the state without moments."]}}